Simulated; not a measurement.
{"formula": "ZrRu", "space_group": "Pm-3m", "property": "a calculation that gave no result", "of": "relaxed structure and ground state", "method": {"name": "OFR2", "program": "VASP 6.6.1", "in_general": "The crystal is relaxed with density functional theory in VASP, a plane-wave PAW code, using OFR2, a meta-GGA functional that takes the density's Laplacian in place of the orbitals' kinetic energy, with spin. DFT starts from a learned potential's guess (PET-MAD or PET-OMat) where that lies near the starting structure, and from the starting structure too where the guess goes far. A few collinear magnetic orders are tried wherever a moment survives, and the relaxation keeps the starting symmetry unless such an order lowers it. All this is at 0 K, for perfectly ordered crystals, without zero-point energy, spin–orbit coupling, a Hubbard U or long-range dispersion forces. VASP gives the energies, forces and stresses, and our own optimiser moves the atoms and the cell, with the stress corrected for the finite cutoff. In our tests 14 of 17 magnets with up to four atoms gave a result, for 4 to 38 core-hours each, and most larger ones hadn't after three hours on 16 CPUs. Its stress missed its energy's slope by enough to move the volumes of elemental H, Mn and Fe by 4 to 5%, and its forces on Zr were noisy by up to 0.08 eV/Å. Two elements that it doesn't take here converged in it to energies that seem too low by over 0.1 eV per atom, and a compound could do the same."}, "notes": ["Its times may leave out other runs that it had begun."], "structure": {"relaxed_in": null, "starting_structure": "a measured one from the Crystallography Open Database", "before_relaxation": {"space_group": "Pm-3m", "cell": {"a": 3.25}, "sites": [["Zr", "1a", 0, 0, 0], ["Ru", "1b", 0.5, 0.5, 0.5]]}}, "notes_on_the_results": {"notes": ["The electrons did not reach self-consistency."]}, "run_times": {"this_calculation": ["VASP, OFR2 single point (2 atoms, 128 k-points, spin-polarised, light settings): 6.3 min on 4 vCPUs (AMD EPYC).", "The learned potential PET-OMat, finite-difference Hessian to precondition DFT's relaxation (2 atoms): 6 s on 4 vCPUs (AMD EPYC).", "VASP, OFR2 relaxation, with its SCF unconverged, 2 runs (2 atoms, 1,372 k-points): 12 to 13 min each on 4 vCPUs (AMD EPYC).", "VASP, check of an input that wasn't run, unfinished: 2 s on 4 vCPUs (AMD EPYC).", "Together these used 2.1 vCPU-hours."]}}